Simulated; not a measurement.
{"title": "H* + H* → H₂(g), at two bonded surface atoms (Al–H and N–H) on GaN(10-10)", "sort": "recombinative desorption", "process": "epitaxy on GaN from the vapour, or its doping, pretreatment or contamination", "equation": "H* + H* → H₂(g)", "surface": "GaN(10-10): the unreconstructed m-plane. It is clean but for the reacting site. The site is two bonded surface atoms (Al and N), which each bear H. In the equation, * marks a group on the surface.", "series": [{"series": "recombinative desorption, as the site's atoms change (reaction: H* + H* → H₂(g); crystal: GaN; face: (10-10); cover of the other sites: none; site: two bonded surface atoms)", "what_changes": "the site's atoms", "here": "at two bonded surface atoms (Al–H and N–H)"}, {"series": "recombinative desorption, as the reaction changes (crystal: GaN; face: (10-10); cover of the other sites: none; site: two bonded surface atoms; site's atoms: Al and N)", "what_changes": "the reaction", "here": "H* + H* → H₂(g), at two bonded surface atoms (Al–H and N–H)"}], "method": {"slab": "The slab has 6 atomic layers, and was built at the bulk's r²SCAN+rVV10 lattice constants. Its lowest two layers are held, as is the underside's ending of H. The top's reconstruction and cover were chosen, and weren't tested against others. For this record DFT relaxed all but the 48 held atoms of the slab's 114 (AlGa₄₇N₄₈H₁₈), in a periodic cell of 12.71 by 10.35 Å at 90° (1.32 nm²) that is 22.5 Å high.", "dft": "Plane-wave PAW DFT in our DFT code, with a cutoff of 510 eV (around which the plane waves fade out), a 2×2 mesh of k-points shifted from Γ by 0.5 and 0.5 of a step, Gaussian smearing of 0.02 eV and a dipole correction. Each gas is one molecule in a box, at the same cutoff. Structures were converged on r²SCAN+rVV10's own forces, to 0.03 eV/Å unless a doubt says otherwise, by our optimiser, in which a learned potential only chooses the next point. Each energy is then a single point with a search for lower electronic states, magnetic ones included. The values in HSE06-D3(BJ), rev-vdW-DF2, RPBE and ωB97M-V are such single points on r²SCAN+rVV10's structures, and not those methods' own minima or saddles. RPBE has no dispersion term, so can put a state that dispersion binds, as it does a large adsorbed molecule, far too high.", "search": "Paths were searched with the potential PET-MAD (PET-MAD-S 1.6, learned from r²SCAN without spin), with D3(BJ) added. From 1 choice of reacting atoms it relaxed 95 poses with the bonds half made, tried to climb from 1 of them to saddles, and drove the bonds from 10 other starts, and found 11 paths, repeats included. One of the lowest paths was then tried in DFT. Each saddle has a negative curvature in DFT, and was followed down on both sides. A lower path, or another reaction altogether, may exist.", "zero_point_terms": "They are harmonic, from the vibrations of 8 atoms at and around the reacting bonds, with all the others held. Each is for r²SCAN+rVV10's own states, and needn't suit a method whose value is between others.", "warnings": "The optimiser's points go through the program's interface for dynamics, which can warn of a trajectory's energy whenever the search jumps to an unrelated structure. A real change of electronic state at a given structure shows against its single point, and is then listed as a doubt."}, "known_errors": ["This sort of step missed our check against measurements. Against 6 measured barriers to the desorption of H₂ from Si, Ge and diamond, and of HCl and HBr from Ge, with zero-point terms added and the lowest of our mechanisms for each, r²SCAN+rVV10 was off by 0.33 eV on average (15% of their mean size), and too high in 4. On the same structures the error was 0.34 eV (15%) in HSE06-D3(BJ), 0.43 eV (19%) in rev-vdW-DF2, 0.49 eV (21%) in RPBE. Of 8 differences over 0.3 eV between those cases, r²SCAN+rVV10 had the right sign in 8, and was off by 0.63 eV (39%) on average. Most of the references rest on desorption peaks with an assumed prefactor, and are uncertain by about 15%. The largest misses, on diamond, are each for one mechanism. ", "In 94 random steps of this kind, a second search with two to four times the tries found a path more than 0.1 eV lower, or one with no barrier, in 6, where barriers averaged 1.0 eV. Six slower ones hadn't ended, and neither search can find a mechanism that wasn't among its routes.", "On our structures, mostly of non-metals, VASP's single points repeated 133 of r²SCAN+rVV10's barriers to 0.008 eV on average (1% of their mean size), and 159 reaction energies to 0.012 eV (1%). A finer k-mesh moved such values by under 0.01 eV on average (under 1%), and by 0.17 eV at most.", "Energies are electronic ones, extrapolated to no smearing, with no zero-point, thermal or entropy terms and no spin–orbit coupling. They hold for this slab and coverage, and the slab's size wasn't varied for this case."], "reacting_bonds": {"site_and_mechanism": "the two groups join and leave", "bonds_to_form": ["H113–H114"], "bonds_to_break": ["Al2–H113", "N6–H114"]}, "outcome": "One saddle was found on the path.", "values": [{"quantity": "barrier", "definition": "The energy of the saddle less that of the surface before the step.", "eV": {"r²SCAN+rVV10": 1.9, "HSE06-D3(BJ)": 1.99, "rev-vdW-DF2": 1.86, "RPBE": 1.87, "ωB97M-V": 2.12}, "agreement": "The slab's 4 methods with dispersion span 0.26 eV, or 14% of r²SCAN+rVV10's value.", "zero_point_term_to_add_eV": {"r²SCAN+rVV10": -0.12}}, {"quantity": "reverse barrier", "definition": "The energy of the saddle less that of the path's end.", "eV": {"r²SCAN+rVV10": 0.44, "HSE06-D3(BJ)": 0.44, "rev-vdW-DF2": 0.48, "RPBE": 0.49, "ωB97M-V": 0.59}, "agreement": "The slab's 4 methods with dispersion span 0.15 eV, or 34% of r²SCAN+rVV10's value.", "zero_point_term_to_add_eV": {"r²SCAN+rVV10": -0.02}}, {"quantity": "reaction energy", "definition": "The energy of the products apart less that of the surface before the step. It's negative where the step releases energy. The surface after is the lowest of 2 relaxed forms.", "eV": {"r²SCAN+rVV10": 1.73, "HSE06-D3(BJ)": 1.84, "rev-vdW-DF2": 1.58, "RPBE": 1.42, "ωB97M-V": 1.79}, "agreement": "The slab's 4 methods with dispersion agree on the sign, and span 0.26 eV, or 15% of r²SCAN+rVV10's value. RPBE, without dispersion, has the same sign as r²SCAN+rVV10.", "zero_point_term_to_add_eV": {"r²SCAN+rVV10": -0.23}}, {"quantity": "reaction energy before anything leaves", "definition": "The energy of the path's end less that of the surface before the step.", "eV": {"r²SCAN+rVV10": 1.46, "HSE06-D3(BJ)": 1.54, "rev-vdW-DF2": 1.38, "RPBE": 1.38, "ωB97M-V": 1.53}, "agreement": "The slab's 4 methods with dispersion agree on the sign, and span 0.16 eV, or 11% of r²SCAN+rVV10's value. RPBE, without dispersion, has the same sign as r²SCAN+rVV10.", "zero_point_term_to_add_eV": {"r²SCAN+rVV10": -0.1}}, {"quantity": "desorption energy of what leaves", "definition": "The energy of the products apart less that of the path's end. It includes the surface's relaxation afterwards, and no barrier to it was searched for.", "eV": {"r²SCAN+rVV10": 0.27, "HSE06-D3(BJ)": 0.29, "rev-vdW-DF2": 0.2, "RPBE": 0.04, "ωB97M-V": 0.26}, "agreement": "The slab's 4 methods with dispersion agree on the sign, and span 0.09 eV, or 33% of r²SCAN+rVV10's value. RPBE, without dispersion, has the same sign as r²SCAN+rVV10.", "zero_point_term_to_add_eV": {"r²SCAN+rVV10": -0.13}}], "rate_constants": {"about": "log₁₀ of rates in s⁻¹ over one saddle at one site, by harmonic transition-state theory. Each takes its method's energies, and r²SCAN+rVV10's quantum vibrations of the atoms that the zero-point terms cover, with those under 50 cm⁻¹ raised to that. The spread is that of the methods with dispersion. It isn't the whole error, since tunnelling, other paths, anharmonic motion and the other atoms' entropy are left out. None is given where a barrier is too low for the theory, or from a molecule that the method binds by under 3kT. They haven't been checked against measurements, and aren't rates of growth or etching.", "tables": [{"of": "From the surface before the step over the saddle.", "rates": [{"celsius": 700, "log10_per_second": {"r²SCAN+rVV10": 3.9, "HSE06-D3(BJ)": 3.5, "rev-vdW-DF2": 4.2, "RPBE": 4.1, "ωB97M-V": 2.8}, "spread_in_decades": 1.4}, {"celsius": 900, "log10_per_second": {"r²SCAN+rVV10": 5.5, "HSE06-D3(BJ)": 5.2, "rev-vdW-DF2": 5.7, "RPBE": 5.7, "ωB97M-V": 4.6}, "spread_in_decades": 1.1}, {"celsius": 1100, "log10_per_second": {"r²SCAN+rVV10": 6.7, "HSE06-D3(BJ)": 6.4, "rev-vdW-DF2": 6.9, "RPBE": 6.8, "ωB97M-V": 5.9}, "spread_in_decades": 1.0}]}]}, "states": {"about": "All of these are r²SCAN+rVV10's, unless a key names another method. An atom's number is its place in the cell, and a bonded neighbour is any atom within about 1.3 times the sum of the covalent radii, which at a saddle can be a mere contact. Energies count from the surface before the step, with any arriving gas far away. An imaginary wavenumber is from DFT's curvature along a direction that the optimiser's model gave, so its size is a lower limit. Stiff vibrations are the harmonic ones above 1300 cm⁻¹, of the atoms around the reacting bonds alone. A slab's gap and edges are those of the whole thin slab at its k-points, surface states and underside included, so they aren't the material's own. Those points omit Γ, so they can overstate even the slab's gap, and serve only to compare states. Where a molecule has no bound empty level, its LUMO is a state of its box. The dipole is the whole cell's, and is positive where its positive end is on top.", "in_order": [{"state": "the surface before the step", "is": "a minimum", "energy_eV": 0.0, "lengths_Å": {"H113–H114": 2.7, "Al2–H113": 1.59, "N6–H114": 1.02}, "stiff_vibrations_per_cm": [1893, 3445], "bonded_neighbours_Å": {"Al2": "H113 1.59, N23 1.91, N22 1.91, N6 1.92", "N6": "H114 1.02, Al2 1.92, Ga26 1.94, Ga27 1.94", "H113": "Al2 1.59", "H114": "N6 1.02"}, "bader_charges_e": {"Al2": 2.45, "N6": -1.66, "H113": -0.77, "H114": 0.36}, "gap_eV": {"r²SCAN+rVV10": 2.68, "HSE06-D3(BJ)": 3.51}, "band_edges_from_the_vacuum_eV": {"r²SCAN+rVV10": {"highest_filled": -5.96, "lowest_empty": -3.28}, "HSE06-D3(BJ)": {"highest_filled": -6.37, "lowest_empty": -2.86}}, "dipole_e_Å": 0.08}, {"state": "the path's start", "is": "a minimum", "energy_eV": 0.0, "lengths_Å": {"H113–H114": 2.69, "Al2–H113": 1.59, "N6–H114": 1.02}}, {"state": "the saddle", "is": "a saddle", "energy_eV": 1.9, "lengths_Å": {"H113–H114": 0.94, "Al2–H113": 1.82, "N6–H114": 1.56}, "angles_deg": {"Al2–H113–H114": 71, "N6–H114–H113": 146}, "imaginary_wavenumber_per_cm": 969, "stiff_vibrations_per_cm": [1759, 2034], "bonded_neighbours_Å": {"Al2": "H114 1.75, H113 1.82, N6 1.82, N22 1.85, N23 1.85", "N6": "Al2 1.82, Ga26 1.88, Ga27 1.88", "H113": "H114 0.94, Al2 1.82", "H114": "H113 0.94, Al2 1.75"}, "bader_charges_e": {"Al2": 2.48, "N6": -1.83, "H113": -0.41, "H114": 0.23}, "gap_eV": {"r²SCAN+rVV10": 2.7, "HSE06-D3(BJ)": 3.52}, "dipole_e_Å": 0.2}, {"state": "the path's end", "is": "a minimum", "energy_eV": 1.46, "lengths_Å": {"H113–H114": 0.77, "Al2–H113": 2.17, "N6–H114": 3.03}, "stiff_vibrations_per_cm": [4001], "bonded_neighbours_Å": {"Al2": "N6 1.77, N22 1.85, N23 1.85", "N6": "Al2 1.77, Ga27 1.87, Ga26 1.87", "H113": "H114 0.77", "H114": "H113 0.77"}, "bader_charges_e": {"Al2": 2.46, "N6": -1.93, "H113": 0.07, "H114": -0.1}, "gap_eV": {"r²SCAN+rVV10": 2.66, "HSE06-D3(BJ)": 3.49}, "dipole_e_Å": 0.29}, {"state": "the surface after the step", "is": "a minimum", "bonded_neighbours_Å": {"Al2": "N6 1.76, N22 1.84, N23 1.84", "N6": "Al2 1.76, Ga27 1.88, Ga26 1.88"}, "bader_charges_e": {"Al2": 2.43, "N6": -1.94}, "gap_eV": {"r²SCAN+rVV10": 2.67, "HSE06-D3(BJ)": 3.49}, "band_edges_from_the_vacuum_eV": {"r²SCAN+rVV10": {"highest_filled": -5.88, "lowest_empty": -3.21}, "HSE06-D3(BJ)": {"highest_filled": -6.28, "lowest_empty": -2.8}}, "dipole_e_Å": 0.17}, {"state": "the leaving gas", "is": "a molecule of H₂", "lengths_Å": {"H113–H114": 0.74}, "stiff_vibrations_per_cm": [4429], "bonded_neighbours_Å": {"H113": "H114 0.74", "H114": "H113 0.74"}, "bader_charges_e": {"H113": 0.0, "H114": 0.0}, "homo_lumo_gap_eV": {"r²SCAN+rVV10": 10.91, "HSE06-D3(BJ)": 11.48}}]}, "structures": {"about": "Positions in Å of the reacting groups and the atoms that hold them, with the vacuum along +z. The slab is periodic in its plane, so two bonded atoms may be printed a cell apart. The minima and saddles are r²SCAN+rVV10's.", "the path's start": "Al2 4.77 2.53 13.97; N6 4.77 4.44 13.85; N22 3.23 1.94 13.01; N23 6.30 1.94 13.00; Ga26 3.15 5.12 13.02; Ga27 6.39 5.12 13.02; H113 4.77 2.15 15.51; H114 4.77 4.75 14.82", "the saddle": "Al2 4.77 2.62 13.71; N6 4.77 4.44 13.84; N22 3.21 1.92 13.01; N23 6.32 1.92 13.01; Ga26 3.18 5.12 13.07; Ga27 6.35 5.12 13.07; H113 4.77 2.76 15.53; H114 4.77 3.61 15.15", "the path's end": "Al2 4.77 2.67 13.67; N6 4.77 4.42 13.86; N22 3.21 1.92 13.00; N23 6.32 1.92 13.00; Ga26 3.20 5.11 13.09; Ga27 6.33 5.11 13.09; H113 4.77 1.28 15.34; H114 4.77 1.98 15.65"}, "run_times": ["relaxations with the learned potential PET-MAD and D3(BJ) (114 atoms): 36 s on 8 vCPUs (Intel Xeon).", "search for the step's paths with the learned potential PET-MAD and D3(BJ) (114 atoms): 407 s on 16 vCPUs (AMD EPYC).", "r²SCAN+rVV10 relaxation in our DFT code, with the learned potential PET-MAD choosing the steps, 3 runs (112 to 114 atoms): 66 to 189 s each on 16 vCPUs (AMD EPYC, Intel Xeon).", "r²SCAN+rVV10 single point in our DFT code, with a search for lower electronic states, 7 runs (112 to 114 atoms): 116 to 441 s each on 16 vCPUs (AMD EPYC, Intel Xeon).", "r²SCAN+rVV10 search for saddles and their ends in our DFT code, with the learned potential PET-MAD choosing the steps (114 atoms): 1,659 s on 16 vCPUs (Intel Xeon).", "r²SCAN+rVV10 relaxation of a molecule in our DFT code, with the learned potential PET-MAD choosing the steps (2 atoms): 17 s on 8 vCPUs (AMD EPYC).", "r²SCAN+rVV10 single point of a molecule in our DFT code, with a search for lower electronic states (2 atoms): 20 s on 8 vCPUs (AMD EPYC).", "rev-vdW-DF2 single point of a molecule in our DFT code, with a search for lower electronic states (2 atoms): 10 s on 8 vCPUs (AMD EPYC).", "RPBE single point of a molecule in our DFT code, with a search for lower electronic states (2 atoms): 6 s on 8 vCPUs (AMD EPYC).", "HSE06-D3(BJ) single point of a molecule in our DFT code, with a search for lower electronic states (2 atoms): 10 s on 8 vCPUs (AMD EPYC).", "ωB97M-V single point of a molecule in our DFT code, with a search for lower electronic states (2 atoms): 25 s on 8 vCPUs (AMD EPYC).", "rev-vdW-DF2 single point in our DFT code, with a search for lower electronic states (114 atoms): 84 s on 16 vCPUs (AMD EPYC).", "RPBE single point in our DFT code, with a search for lower electronic states (114 atoms): 55 s on 16 vCPUs (AMD EPYC).", "HSE06-D3(BJ) single point in our DFT code, with a search for lower electronic states (114 atoms): 24 s on one H100.", "ωB97M-V single point in our DFT code, with a search for lower electronic states (114 atoms): 53 s on one H100.", "rev-vdW-DF2 single points on 3 structures in our DFT code, with a search for lower electronic states (114 atoms): 492 s on 16 vCPUs (AMD EPYC).", "RPBE single points on 3 structures in our DFT code, with a search for lower electronic states (114 atoms): 473 s on 16 vCPUs (Intel Xeon).", "HSE06-D3(BJ) single points on 3 structures in our DFT code, with a search for lower electronic states (114 atoms): 68 s on one H100.", "ωB97M-V single points on 3 structures in our DFT code, with a search for lower electronic states (114 atoms): 158 s on one H100.", "r²SCAN+rVV10 force constants by finite differences in our DFT code, 4 runs (112 to 114 atoms): 512 to 921 s each on 16 vCPUs (AMD EPYC).", "r²SCAN+rVV10 force constants by finite differences in our DFT code (2 atoms): 22 s on 8 vCPUs (AMD EPYC)."]}